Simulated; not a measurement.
{"formula": "NaAuO2", "space_group": "Cmcm", "property": "Seebeck coefficient against doping and temperature", "of": {"carriers": "holes"}, "method": {"name": "Boltzmann equation at a constant relaxation time, on r²SCAN's bands with spin–orbit coupling", "program": "The DFT code and BoltzTraP2 26.3.1", "known_error": "In our only tests with gaps over 1 eV in r²SCAN, on three oxides and TiCoSb, whose gaps reach 2.2 eV, it fell short of all 14 measured coefficients, typically by a third."}, "notes": ["BoltzTraP2 interpolated the bands from 314 k-points that symmetry leaves distinct, and misses further points near the edges by about 1 meV.", "Each mass is that of one parabolic band with as many holes and the same conductivity or Seebeck coefficient.", "The values without an axis are for grains of all orientations side by side.", "While one sign of carrier conducts, the coefficient depends on how the relaxation time changes with energy, and not on its length. The second set of values has scattering in proportion to the density of states, which in doped crystals missed measurements by more, nearly always falling short, and sometimes had the wrong sign.", "Doping only moves the Fermi level in the static crystal's bands, which is crude at 10²¹ per cm³. Phonon drag and polarons are left out, and whether the crystal can be so doped or so heated isn't calculated.", "The remaining notes are on the crystal's structure and ground state.", "A real form can lie above another if it is made at high pressure or temperature. DFT can also misrank two forms, as r²SCAN puts rutile above anatase, and hcp Co above bcc.", "In our tests on compounds of Rh, Ir, Pd, Pt or Au with oxygen or a halogen, the gap in r²SCAN was typically 30 to 50% narrower than HSE06's, which may itself be too wide."], "caution": "Some of these results are doubtful; see the notes after them.", "values": {"net_doping_per_cm3": [1e+18, 1e+19, 1e+20, 1e+21], "seebeck_coefficient_microvolt_per_K": {"300 K": [640, 443, 255, 112], "600 K": [759, 561, 365, 186], "900 K": [813, 620, 423, 233]}, "seebeck_coefficient_with_scattering_by_density_of_states_microvolt_per_K": {"300 K": [551, 354, 169, 54], "600 K": [670, 472, 278, 118], "900 K": [726, 544, 348, 170]}, "seebeck_coefficient_by_axis_microvolt_per_K": {"a": {"300 K": [645, 448, 260, 113], "600 K": [756, 558, 362, 178], "900 K": [801, 604, 406, 213]}, "b": {"300 K": [616, 418, 228, 72], "600 K": [702, 504, 307, 120], "900 K": [725, 546, 348, 154]}, "c": {"300 K": [645, 448, 261, 119], "600 K": [771, 573, 378, 198], "900 K": [829, 636, 438, 248]}}, "conductivity_over_relaxation_time_1e18_per_ohm_m_s": {"300 K": [0.012, 0.12, 1.2, 11], "600 K": [0.011, 0.11, 1.1, 10], "900 K": [0.0099, 0.098, 0.98, 9.4]}, "conductivity_over_relaxation_time_by_axis_1e18_per_ohm_m_s": {"a": {"300 K": [0.009, 0.09, 0.89, 8.3], "600 K": [0.008, 0.08, 0.8, 7.5], "900 K": [0.0069, 0.069, 0.69, 6.5]}, "b": {"300 K": [0.0063, 0.063, 0.6, 4.0], "600 K": [0.004, 0.04, 0.38, 2.9], "900 K": [0.0027, 0.026, 0.26, 2.1]}, "c": {"300 K": [0.022, 0.22, 2.2, 21], "600 K": [0.021, 0.21, 2.1, 20], "900 K": [0.02, 0.2, 2.0, 20]}}, "undoped_seebeck_coefficient_microvolt_per_K": {"900 K": -461}, "undoped_seebeck_coefficient_with_scattering_by_density_of_states_microvolt_per_K": {"900 K": -745}, "undoped_seebeck_coefficient_by_axis_microvolt_per_K": {"a": {"900 K": 104}, "b": {"900 K": -824}, "c": {"900 K": -415}}, "undoped_conductivity_over_relaxation_time_1e18_per_ohm_m_s": {"900 K": 0.0012}, "undoped_conductivity_over_relaxation_time_by_axis_1e18_per_ohm_m_s": {"a": {"900 K": 0.00041}, "b": {"900 K": 0.00091}, "c": {"900 K": 0.0022}}, "undoped_carriers_of_each_sign_per_cm3": {"900 K": 3.1e+16}, "fermi_level_below_the_valence_band_top_eV": {"300 K": [-0.12, -0.06, 0.0, 0.1], "600 K": [-0.31, -0.19, -0.07, 0.07], "900 K": [-0.53, -0.35, -0.17, 0.02]}, "conductivity_mass_in_electron_masses": {"300 K": [2.3, 2.3, 2.3, 2.6], "600 K": [2.6, 2.6, 2.6, 2.8], "900 K": [2.9, 2.9, 2.9, 3.0]}, "seebeck_mass_in_electron_masses": {"300 K": [3.1, 3.1, 3.3, 4.1], "600 K": [3.9, 3.9, 4.0, 4.2], "900 K": [4.1, 4.1, 4.1, 4.2]}, "highest_power_factor_over_relaxation_time_1e10_W_per_m_K2_s": {"300 K": 14, "600 K": 35, "900 K": 51}, "doping_at_that_power_factor_per_cm3": {"300 K": 1e+21, "600 K": 1e+21, "900 K": 1e+21}, "seebeck_coefficient_at_that_power_factor_microvolt_per_K": {"300 K": 112, "600 K": 186, "900 K": 233}, "gap_of_these_bands_eV": 1.52}, "structure": {"cell": {"a": 3.549, "b": 11.238, "c": 5.885}, "sites": [["Na", "4c", 0, 0.2163, 0.25], ["Au", "4c", 0, 0.4967, 0.25], ["O", "8f", 0, 0.3786, 0.5069]], "relaxed_in": "r²SCAN", "starting_structure": "a calculated one from the Materials Project"}, "ground_state": {"method": "r²SCAN", "program": "dft", "energy_above_hull_meV_per_atom": 51, "magnetic_order": "none"}, "notes_on_the_results": {"notes": ["The bands have a gap of 1.52 eV, against a gap of 1.48 eV without spin–orbit coupling.", "Within 0.3 eV of their top, the valence bands have maxima at Γ (one valley), at the zone-boundary point k = (0, 1, 0) (one valley, 0.05 eV lower) and at a point near k = (0, 0.59, 0) (2 valleys, 0.10 eV lower). Here k is in the reciprocal axes of the conventional cell. Valleys with a barrier of under 15 meV between them count as one.", "At 900 K and light doping, the undoped crystal's own electrons and holes shrink the second set's values, which then hang on the gap.", "The undoped values hang on the gap, and the coefficient above all on the assumption that electrons and holes have the same relaxation time. At 900 K they hold only for a perfect crystal, since a real one's defects can outnumber so few carriers. At 300 and 600 K the gap is too wide for the sums to give them.", "The highest power factor is sought among the dopings of 10¹⁷ to 10²¹ per cm³ that give the coefficient the carriers' own sign, and leave the Fermi level within 0.5 eV of the gap. At 300, 600 and 900 K it is still rising at one of those limits.", "The remaining notes are on the crystal's structure and ground state.", "The crystal lies 51 meV per atom above another structure of this formula, one built by analogy with a form of NaAuSe₂, in space group P2_1/c."]}, "run_times": {"this_property": ["r²SCAN+SOC single point with band energies, 3 runs (8 atoms, 80 k-points): from 11 s (bands at 83 k-points) to 13 s (bands at 193 k-points) on 16 vCPUs (AMD EPYC), summing to 35 s.", "BoltzTraP2, band interpolation and Boltzmann transport (8 atoms, 6 bands, 314 irreducible k-points): 7 s on 4 vCPUs (AMD EPYC).", "BoltzTraP2, band interpolation and search for valleys (8 atoms, 6 bands, 314 irreducible k-points): 3 s on 4 vCPUs (AMD EPYC).", "Together these used 10 vCPU-minutes."]}}